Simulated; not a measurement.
{"series": "Core levels after adsorption of compounds of Hf on bare MgO(100)", "what_changes": "the ligands", "about": "These values are gathered from the members' own records, and the series may have further members that aren't given here. A pair of members is compared in the methods that have both. The methods disagree on it if two put it in opposite orders, each by more than any stated margin, and it's otherwise too close to tell if one is within that margin. Signs are counted likewise. A percentage is null where the mean size is within the margin. Agreement between methods doesn't show that they're right.", "quantities": [{"quantity": "Hf 4f7/2 binding energy from the clean face's vacuum level, in eV", "methods_and_checks": ["Plane-wave PAW DFT in VASP 6.6.1, as the difference of total energies with and without a core hole, corrected on a surface for the hole's periodic images. Each functional takes the same structure, which r²SCAN+rVV10 in our DFT code relaxed, mostly from a learned potential's proposal. Each element's binding energies are tied to one measured line, so the functionals' agreement on their size shows little, and it's their changes between members that test them. The runs have a frozen core, and on our test molecules r²SCAN's 2p shifts of Al, Si, P and S were on average 6 to 7% larger than all-electron PySCF's, by up to 0.6 eV, and some metals' were off by as large a share or more. A small shift whose initial- and final-state parts nearly cancel can be off by a larger one. A member with unlike atoms of an element gives the sort that its note names. Unless the quantity names an element, that atom can be of another element from one member to the next, as the one that binds comes first. Outside metals each face has its own zero, its vacuum level, so a change of binding energy between faces includes that of their potentials, and spectra wouldn't show it as it stands. Members can differ in their site and coverage, and their own records have the known errors."], "members": [{"member": "HfCl4", "note": "4f7/2 of Hf in HfCl4, bonded to 4 Cl, and to O of the surface; its own record has a doubt; its sort is unchecked against measurements. Its energy was slow to settle, probably as electrons drifted into a level that the hole pulls down, so every functional's value may include some or all of that transfer.", "r²SCAN": 21.82, "HSE06": 21.79, "PBEsol": 21.41}, {"member": "Hf(NMe2)4", "note": "4f7/2 of Hf in Hf(NMe2)4, bonded to 4 N, and to O of the surface; its sort is unchecked against measurements", "r²SCAN": 20.06, "HSE06": 20.05, "PBEsol": 19.75}, {"member": "HfCp(NMe2)3", "note": "4f7/2 of Hf in HfCp(NMe2)3, bonded to 3 N and 5 C, and to O of the surface; its sort is unchecked against measurements", "r²SCAN": 20.71, "HSE06": 20.68, "PBEsol": 20.4}, {"member": "Hf(NEtMe)4", "note": "4f7/2 of Hf in Hf(NEtMe)4, bonded to 4 N, and to O of the surface; its sort is unchecked against measurements", "r²SCAN": 20.14, "HSE06": 20.12, "PBEsol": 19.81}], "agreement": {"margin": 0.1, "all methods": {"on_each_member's_sign": {"agree": 4, "disagree": 0}, "on_each_pair's_order": {"agree": 5, "disagree": 0, "too_close_to_tell": 1}}, "HSE06 against r²SCAN": {"on_each_member's_sign": {"agree": 4, "disagree": 0}, "on_each_pair's_order": {"agree": 5, "disagree": 0, "too_close_to_tell": 1}, "mean_difference": -0.0225, "mean_absolute_difference_as_percent_of_the_mean_size": 0.1, "mean_absolute_difference_in_changes_between_members_as_percent_of_their_mean_size": 1.2}, "PBEsol against r²SCAN": {"on_each_member's_sign": {"agree": 4, "disagree": 0}, "on_each_pair's_order": {"agree": 5, "disagree": 0, "too_close_to_tell": 1}, "mean_difference": -0.34, "mean_absolute_difference_as_percent_of_the_mean_size": 1.6, "mean_absolute_difference_in_changes_between_members_as_percent_of_their_mean_size": 5.5}}}, {"quantity": "shift of the named atom's line from the free molecule's, in eV", "methods_and_checks": ["Plane-wave PAW DFT in VASP 6.6.1, as the difference of total energies with and without a core hole, corrected on a surface for the hole's periodic images. Each functional takes the same structure, which r²SCAN+rVV10 in our DFT code relaxed, mostly from a learned potential's proposal. Each element's binding energies are tied to one measured line, so the functionals' agreement on their size shows little, and it's their changes between members that test them. The runs have a frozen core, and on our test molecules r²SCAN's 2p shifts of Al, Si, P and S were on average 6 to 7% larger than all-electron PySCF's, by up to 0.6 eV, and some metals' were off by as large a share or more. A small shift whose initial- and final-state parts nearly cancel can be off by a larger one. A member with unlike atoms of an element gives the sort that its note names. Unless the quantity names an element, that atom can be of another element from one member to the next, as the one that binds comes first. Outside metals each face has its own zero, its vacuum level, so a change of binding energy between faces includes that of their potentials, and spectra wouldn't show it as it stands. Members can differ in their site and coverage, and their own records have the known errors."], "members": [{"member": "HfCl4", "note": "4f7/2 of Hf in HfCl4, bonded to 4 Cl, and to O of the surface; counted from free HfCl4's Hf bonded to 4 Cl; its own record has a doubt; its sort is unchecked against measurements. Its energy was slow to settle, probably as electrons drifted into a level that the hole pulls down, so every functional's value may include some or all of that transfer.", "r²SCAN": -2.45, "HSE06": -2.48, "PBEsol": -2.48}, {"member": "Hf(NMe2)4", "note": "4f7/2 of Hf in Hf(NMe2)4, bonded to 4 N, and to O of the surface; counted from free Hf(NMe2)4's Hf bonded to 4 N; its sort is unchecked against measurements", "r²SCAN": -0.13, "HSE06": -0.14, "PBEsol": -0.17}, {"member": "HfCp(NMe2)3", "note": "4f7/2 of Hf in HfCp(NMe2)3, bonded to 3 N and 5 C, and to O of the surface; counted from free HfCp(NMe2)3's Hf bonded to 3 N and 5 C; its sort is unchecked against measurements", "r²SCAN": 0.27, "HSE06": 0.29, "PBEsol": 0.23}, {"member": "Hf(NEtMe)4", "note": "4f7/2 of Hf in Hf(NEtMe)4, bonded to 4 N, and to O of the surface; counted from free Hf(NEtMe)4's Hf bonded to 4 N; its sort is unchecked against measurements", "r²SCAN": 0.01, "HSE06": -0.01, "PBEsol": -0.05}], "agreement": {"margin": 0.1, "all methods": {"on_each_member's_sign": {"agree": 3, "disagree": 0, "too_close_to_tell": 1}, "on_each_pair's_order": {"agree": 6, "disagree": 0}}, "HSE06 against r²SCAN": {"on_each_member's_sign": {"agree": 3, "disagree": 0, "too_close_to_tell": 1}, "on_each_pair's_order": {"agree": 6, "disagree": 0}, "mean_difference": -0.01, "mean_absolute_difference_as_percent_of_the_mean_size": 2.8, "mean_absolute_difference_in_changes_between_members_as_percent_of_their_mean_size": 1.9}, "PBEsol against r²SCAN": {"on_each_member's_sign": {"agree": 3, "disagree": 0, "too_close_to_tell": 1}, "on_each_pair's_order": {"agree": 6, "disagree": 0}, "mean_difference": -0.0425, "mean_absolute_difference_as_percent_of_the_mean_size": 5.9, "mean_absolute_difference_in_changes_between_members_as_percent_of_their_mean_size": 1.1}}}, {"quantity": "shift from the substrate's own line, of a surface atom that the species has changed, in eV", "methods_and_checks": ["Plane-wave PAW DFT in VASP 6.6.1, as the difference of total energies with and without a core hole, corrected on a surface for the hole's periodic images. Each functional takes the same structure, which r²SCAN+rVV10 in our DFT code relaxed, mostly from a learned potential's proposal. Each element's binding energies are tied to one measured line, so the functionals' agreement on their size shows little, and it's their changes between members that test them. The runs have a frozen core, and on our test molecules r²SCAN's 2p shifts of Al, Si, P and S were on average 6 to 7% larger than all-electron PySCF's, by up to 0.6 eV, and some metals' were off by as large a share or more. A small shift whose initial- and final-state parts nearly cancel can be off by a larger one. A member with unlike atoms of an element gives the sort that its note names. Unless the quantity names an element, that atom can be of another element from one member to the next, as the one that binds comes first. Outside metals each face has its own zero, its vacuum level, so a change of binding energy between faces includes that of their potentials, and spectra wouldn't show it as it stands. Members can differ in their site and coverage, and their own records have the known errors."], "members": [{"member": "HfCl4", "note": "2p3/2 of surface Mg bonded to 5 O, and to Cl of the species; its sort is unchecked against measurements", "r²SCAN": 0.88, "HSE06": 0.92, "PBEsol": 0.85}, {"member": "Hf(NMe2)4", "note": "2p3/2 of surface Mg bonded to 5 O, and to N of the species; its sort is unchecked against measurements", "r²SCAN": 0.37, "HSE06": 0.42, "PBEsol": 0.34}, {"member": "HfCp(NMe2)3", "note": "2p3/2 of surface Mg bonded to 5 O, and to N of the species; its sort is unchecked against measurements", "r²SCAN": 0.42, "HSE06": 0.47, "PBEsol": 0.39}, {"member": "Hf(NEtMe)4", "note": "2p3/2 of surface Mg bonded to 5 O, and to N of the species; its sort is unchecked against measurements", "r²SCAN": 0.46, "HSE06": 0.51, "PBEsol": 0.43}], "agreement": {"margin": 0.1, "all methods": {"on_each_member's_sign": {"agree": 4, "disagree": 0}, "on_each_pair's_order": {"agree": 3, "disagree": 0, "too_close_to_tell": 3}}, "HSE06 against r²SCAN": {"on_each_member's_sign": {"agree": 4, "disagree": 0}, "on_each_pair's_order": {"agree": 3, "disagree": 0, "too_close_to_tell": 3}, "mean_difference": 0.0475, "mean_absolute_difference_as_percent_of_the_mean_size": 8.9, "mean_absolute_difference_in_changes_between_members_as_percent_of_their_mean_size": 1.9}, "PBEsol against r²SCAN": {"on_each_member's_sign": {"agree": 4, "disagree": 0}, "on_each_pair's_order": {"agree": 3, "disagree": 0, "too_close_to_tell": 3}, "mean_difference": -0.03, "mean_absolute_difference_as_percent_of_the_mean_size": 5.6, "mean_absolute_difference_in_changes_between_members_as_percent_of_their_mean_size": 0.0}}}, {"quantity": "N 1s binding energy from the clean face's vacuum level, in eV", "methods_and_checks": ["Plane-wave PAW DFT in VASP 6.6.1, as the difference of total energies with and without a core hole, corrected on a surface for the hole's periodic images. Each functional takes the same structure, which r²SCAN+rVV10 in our DFT code relaxed, mostly from a learned potential's proposal. Each element's binding energies are tied to one measured line, so the functionals' agreement on their size shows little, and it's their changes between members that test them. The runs have a frozen core, and on our test molecules r²SCAN's 2p shifts of Al, Si, P and S were on average 6 to 7% larger than all-electron PySCF's, by up to 0.6 eV, and some metals' were off by as large a share or more. A small shift whose initial- and final-state parts nearly cancel can be off by a larger one. A member with unlike atoms of an element gives the sort that its note names. Unless the quantity names an element, that atom can be of another element from one member to the next, as the one that binds comes first. Outside metals each face has its own zero, its vacuum level, so a change of binding energy between faces includes that of their potentials, and spectra wouldn't show it as it stands. Members can differ in their site and coverage, and their own records have the known errors."], "members": [{"member": "Hf(NMe2)4", "note": "1s of N in Hf(NMe2)4, bonded to 2 C and Hf, and to Mg of the surface; the mean of 2 at 402.37 and 1 at 402.79 in r²SCAN; its sort is unchecked against measurements", "r²SCAN": 402.51, "HSE06": 402.54, "PBEsol": 402.66}, {"member": "HfCp(NMe2)3", "note": "1s of N in HfCp(NMe2)3, bonded to 2 C and Hf, and to Mg of the surface; the mean of 2 at 402.28 and 1 at 402.67 in r²SCAN; its sort is unchecked against measurements", "r²SCAN": 402.41, "HSE06": 402.41, "PBEsol": 402.56}, {"member": "Hf(NEtMe)4", "note": "1s of N in Hf(NEtMe)4, bonded to 2 C and Hf, and to Mg of the surface; its sort is unchecked against measurements", "r²SCAN": 402.3, "HSE06": 402.33, "PBEsol": 402.46}], "agreement": {"margin": 0.1, "all methods": {"on_each_member's_sign": {"agree": 3, "disagree": 0}, "on_each_pair's_order": {"agree": 1, "disagree": 0, "too_close_to_tell": 2}}, "HSE06 against r²SCAN": {"on_each_member's_sign": {"agree": 3, "disagree": 0}, "on_each_pair's_order": {"agree": 1, "disagree": 0, "too_close_to_tell": 2}, "mean_difference": 0.02, "mean_absolute_difference_as_percent_of_the_mean_size": 0.0, "mean_absolute_difference_in_changes_between_members_as_percent_of_their_mean_size": 14.3}, "PBEsol against r²SCAN": {"on_each_member's_sign": {"agree": 3, "disagree": 0}, "on_each_pair's_order": {"agree": 1, "disagree": 0, "too_close_to_tell": 2}, "mean_difference": 0.153, "mean_absolute_difference_as_percent_of_the_mean_size": 0.0, "mean_absolute_difference_in_changes_between_members_as_percent_of_their_mean_size": 4.8}}}, {"quantity": "C 1s binding energy from the clean face's vacuum level, in eV", "methods_and_checks": ["Plane-wave PAW DFT in VASP 6.6.1, as the difference of total energies with and without a core hole, corrected on a surface for the hole's periodic images. Each functional takes the same structure, which r²SCAN+rVV10 in our DFT code relaxed, mostly from a learned potential's proposal. Each element's binding energies are tied to one measured line, so the functionals' agreement on their size shows little, and it's their changes between members that test them. The runs have a frozen core, and on our test molecules r²SCAN's 2p shifts of Al, Si, P and S were on average 6 to 7% larger than all-electron PySCF's, by up to 0.6 eV, and some metals' were off by as large a share or more. A small shift whose initial- and final-state parts nearly cancel can be off by a larger one. A member with unlike atoms of an element gives the sort that its note names. Unless the quantity names an element, that atom can be of another element from one member to the next, as the one that binds comes first. Outside metals each face has its own zero, its vacuum level, so a change of binding energy between faces includes that of their potentials, and spectra wouldn't show it as it stands. Members can differ in their site and coverage, and their own records have the known errors."], "members": [{"member": "Hf(NMe2)4", "note": "1s of C in Hf(NMe2)4, bonded to 3 H and N; its sort is unchecked against measurements", "r²SCAN": 290.02, "HSE06": 290.03, "PBEsol": 289.97}, {"member": "HfCp(NMe2)3", "note": "1s of C in HfCp(NMe2)3, bonded to 3 H and N; its sort is unchecked against measurements", "r²SCAN": 290.0, "HSE06": 290.01, "PBEsol": 289.93}, {"member": "Hf(NEtMe)4", "note": "1s of C in Hf(NEtMe)4, bonded to 3 H and N; its sort is unchecked against measurements", "r²SCAN": 289.91, "HSE06": 289.9, "PBEsol": 289.87}], "agreement": {"margin": 0.1, "all methods": {"on_each_member's_sign": {"agree": 3, "disagree": 0}, "on_each_pair's_order": {"agree": 0, "disagree": 0, "too_close_to_tell": 3}}, "HSE06 against r²SCAN": {"on_each_member's_sign": {"agree": 3, "disagree": 0}, "on_each_pair's_order": {"agree": 1, "disagree": 0, "too_close_to_tell": 2}, "mean_difference": 0.00333, "mean_absolute_difference_as_percent_of_the_mean_size": 0.0, "mean_absolute_difference_in_changes_between_members_as_percent_of_their_mean_size": null}, "PBEsol against r²SCAN": {"on_each_member's_sign": {"agree": 3, "disagree": 0}, "on_each_pair's_order": {"agree": 0, "disagree": 0, "too_close_to_tell": 3}, "mean_difference": -0.0533, "mean_absolute_difference_as_percent_of_the_mean_size": 0.0, "mean_absolute_difference_in_changes_between_members_as_percent_of_their_mean_size": null}}}]}